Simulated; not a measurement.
{"formula": "Cs3Sb2Br6Cl3", "space_group": "P-3m1", "property": "relaxed structure and formation energy", "method": {"name": "r²SCAN+rVV10", "program": "dft"}, "notes": ["The values with spin–orbit coupling rest on a further run, with no atom moved. All the others leave it out.", "The hull is built from a list of measured and predicted phases of these elements, in the same method. Most of those were relaxed by a learned potential and then loosely by DFT, which in a few left the potential's cell as it was.", "A label such as Cs1 counts that element's sites, in the structure's order.", "The formation energy is relative to bcc Cs, rhombohedral Sb, solid Br₂ and Cl₂ molecules.", "Our list of phases has no other structure of this formula, so none was compared.", "The gap of a halide in r²SCAN+rVV10 is typically 25 to 35% too narrow, by our tests."], "structure": {"cell": {"a": 7.717, "c": 9.439}, "sites": [["Cs", "1a", 0, 0, 0], ["Cs", "2d", "1/3", "2/3", 0.3235], ["Sb", "2d", "1/3", "2/3", 0.8195], ["Br", "6i", 0.1668, 0.8332, 0.6648], ["Cl", "3e", 0.5, 0, 0]], "relaxed_in": "r²SCAN+rVV10", "before_relaxation": {"source": "a calculated one, made by putting other elements into a structure from the Materials Project or the Crystallography Open Database and relaxing it with the learned potential PET-OMat", "space_group": "P321", "cell": {"a": 7.99, "c": 9.809}, "sites": [["Cs", "1a", 0, 0, 0], ["Cs", "2d", "1/3", "2/3", 0.3216], ["Sb", "2d", "1/3", "2/3", 0.8287], ["Br", "6g", 0.1688, 0.8241, 0.6752], ["Cl", "3e", 0.489, 0, 0]]}}, "values": {"formation_energy_eV_per_atom": -1.474, "energy_above_hull_meV_per_atom": 0, "cohesive_energy_eV_per_atom": 2.96, "band_gap_eV": 2.14, "gap_is_direct": true, "least_direct_gap_eV": 2.14, "density_g_per_cm3": 4.19, "volume_Å3_per_atom": 34.77, "magnetic_order": "none", "formation_energy_with_spin_orbit_eV_per_atom": -1.468, "band_gap_with_spin_orbit_eV": 2.05, "least_direct_gap_with_spin_orbit_eV": 2.05, "dimensions_of_bonding": 3, "is_polar": false, "nearest_neighbours_Å": {"Sb–Br": 2.66, "Sb–Cl": 2.8, "Cs–Cl": 3.78}, "neighbours": {"Cs1": "6 Cl at 3.86 Å and 6 Br at 3.87 Å [CsCl₆Br₆ cuboctahedron]", "Cs2": "3 Cl at 3.78 Å and 9 Br (6 at 3.86 and 3 at 3.92 Å) [CsCl₃Br₉ cuboctahedron]", "Sb": "3 Br at 2.66 Å and 3 Cl at 2.80 Å", "Br": "1 Sb at 2.66 Å and 4 Cs (2 at 3.86, 1 at 3.87 and 1 at 3.92 Å)", "Cl": "2 Sb at 2.80 Å (180° apart) and 4 Cs (2 at 3.78 and 2 at 3.86 Å)"}, "lowest_mixture_of_other_formulas": [{"formula": "Cs3Sb2Br9", "space_group": "P-3m1", "share_of_atoms": 0.667, "formation_energy_eV_per_atom": -1.349, "structure_is_from": "the Materials Project"}, {"formula": "Cs3Sb2Cl9", "space_group": "P-3m1", "share_of_atoms": 0.333, "formation_energy_eV_per_atom": -1.716, "structure_is_from": "the Materials Project"}], "energy_above_that_mixture_meV_per_atom": -3}, "notes_on_the_results": {"notes": ["DFT reaches this structure both by itself and after a learned potential has taken the relaxation's first steps. No distortion of lower symmetry was looked for, except any that an order of spins or orbitals brings, so the crystal may be unstable against one.", "The crystal's relaxation began in space group P321 with 14 atoms in the primitive cell, and ended within 0.03 Å of the higher symmetry of space group P-3m1.", "Through its 3 Br and 3 Cl, Sb shares corners with 3 Sb (Sb–Cl–Sb 180°). That count leaves out Cs.", "No moments survive from a start with parallel spins.", "The band gap is direct, at Γ."], "on_the_method": {"known_error": "On compounds with a large volume per atom in our tests, it missed measured formation enthalpies by 0.06 eV per atom and volumes by 1.7% on average. Its competing phases and elements may have used any of our builds. Put on one zero, their energies agreed within 0.13 meV per atom in nine of ten, but about one magnetic run in fifty ended in another state."}}, "run_times": {"relaxation_and_ground_state": ["The learned potential PET-MAD, first guess at the structure, which DFT may not use (14 atoms): 12 s on 4 vCPUs (AMD EPYC).", "r²SCAN+rVV10 single point, 3 runs (14 atoms, 18 k-points): from 11 s to 22 s (spin-polarised) on 4 vCPUs (AMD EPYC), summing to 55 s.", "r²SCAN+rVV10 relaxation, 2 runs (14 atoms, 18 k-points): 28 s (8 steps) and 36 s (6 steps) on 4 vCPUs.", "r²SCAN+rVV10 relaxation (14 atoms, 100 k-points, 2 steps): 8 s on 16 vCPUs (AMD EPYC).", "r²SCAN+rVV10 single point with band energies (14 atoms, 18 k-points, bands at 44 k-points): 7 s on 16 vCPUs (AMD EPYC).", "r²SCAN+rVV10 single point with band energies, 2 runs (14 atoms, 18 k-points): 19 s (bands at 15 k-points) and 25 s (bands at 12 k-points) on 4 vCPUs.", "r²SCAN+rVV10+SOC single point with band energies (14 atoms, 18 k-points, bands at 9 k-points): 11 s on 16 vCPUs (AMD EPYC).", "Together these used 19 vCPU-minutes."]}}